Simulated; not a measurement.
{"formula": "Ca2NiCuP2", "space_group": "P-6m2", "property": "Bader charges", "method": {"name": "r²SCAN, with Bader's analysis of the density", "program": "our DFT code", "known_error": "In our tests on over 100 crystals, our DFT code's and VASP's mean charges of an element differed by 0.01 e in the median, and by about 0.3 e at most, in perchlorates, where our DFT code's match a calculation with all the electrons."}, "notes": ["A Bader charge is not an oxidation state: in a salt it's usually smaller, and in an alloy it also counts how the atoms share the space.", "Our own script averages the atoms' charges, and gives any maximum of the density on a bond between two like atoms of a non-metal or metalloid to those atoms.", "Electrons between the atoms, as in an electride, count as an atom's unless the density has a maximum there."], "values": {"mean_charges_e": {"Ca": 1.42, "Ni": -0.3, "Cu": -0.09, "P": -1.23}, "mean_basin_volumes_Å3": {"Ca": 13.2, "Ni": 16.6, "Cu": 16.1, "P": 24.6}}, "structure": {"cell": {"a": 3.899, "c": 8.222}, "sites": [["Ca", "2g", 0, 0, 0.2439], ["Ni", "1c", "1/3", "2/3", 0], ["Cu", "1f", "2/3", "1/3", 0.5], ["P", "1d", "1/3", "2/3", 0.5], ["P", "1e", "2/3", "1/3", 0]], "relaxed_in": "r²SCAN", "starting_structure": "a calculated one from the Open Quantum Materials Database"}, "ground_state": {"method": "r²SCAN", "program": "our DFT code", "energy_above_hull_meV_per_atom": 7, "magnetic_order": "none"}, "run_times": {"this_property": ["Our DFT code, r²SCAN single point with Bader charges (6 atoms, 1,014 k-points): 21 s on 4 vCPUs (AMD EPYC)."]}}